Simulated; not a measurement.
{"formula": "SrRh2GeAs", "space_group": "I4mm", "property": "optical response and colour of a metal", "method": {"name": "r²SCAN", "program": "dft", "known_error": "In our tests on 21 metals, its reflectance near 633 nm missed the measured one by 4 percentage points in the median, but by 19 to 28 in copper, TiN and AuAl₂, and in an earlier test by 38 in VN."}, "notes": ["The spectrum is that of independent particles, without local fields or spin–orbit coupling. The free electrons' damping isn't calculated, but taken as 0.1 eV. The transitions between bands are smeared by 0.1 eV, and their lifetimes, which would smooth peaks and dips, are left out.", "A reflectance is a flat surface's at normal incidence, and the colour is that of its mirror reflection in daylight. They and ε are means over polarisations. The film is free-standing and has that mean ε, and the sunlight is AM1.5G. The sphere is far smaller than the wavelength, and a value for a range is a mean over photon energy. The dip is the lowest clear local minimum from 390 to 750 nm, and its place is only rough.", "The lowest plasmon is taken as the first energy at which ε₁ rises through zero with an ε₂ under 2, or under 5 if that zero is sharp. The strongest peak of energy loss can lie far higher. Over 8 eV ε₁ often grazes zero, so the plasmon can be many eV wide, and another zero could have counted. Its energy hasn't been tested against measurement."], "structure": {"cell": {"a": 4.159, "c": 11.083}, "sites": [["Sr", "2a", 0, 0, 0], ["Rh", "4b", 0, 0.5, 0.2478], ["Ge", "2a", 0, 0, 0.3634], ["As", "2a", 0, 0, 0.628]], "relaxed_in": "r²SCAN", "starting_structure": "a calculated one from the Open Quantum Materials Database"}, "values": {"unscreened_plasma_energy_of_free_electrons_eV": 3.46, "least_unscreened_plasma_energy_over_polarisations_eV": 3.21, "polarisation_of_plasmon_and_onset": "along c", "lowest_plasmon_eV": 13.15, "interband_onset_eV": null, "reflectance_percent": {"450 nm": 43, "550 nm": 46, "633 nm": 51, "650 nm": 51}, "permittivity_at_633_nm": {"ε1": 2.5, "ε2": 19}, "dip_in_reflectance": {"wavelength_nm": 420, "reflectance_percent": 38}, "interband_ε2": {"0.5 eV": 30, "0.75 eV": 25, "1 eV": 24, "1.25 eV": 17, "1.5 eV": 14, "2 eV": 19, "3 eV": 11, "5 eV": 6.3}, "colour_CIELAB": {"L*": 75, "a*": 2, "b*": 5, "C*": 5}, "sunlight_absorbed_by_an_opaque_piece_percent": 49, "daylight_through_a_10_nm_film_percent": 29, "width_of_hyperbolic_range_eV": 0.0, "absorption_of_a_small_sphere_in_water_um2_per_um3": {"400 to 700 nm": 19, "700 to 1350 nm": 5.9}, "mean_interband_ε2_from_800_to_2500_nm": 22}, "ground_state": {"method": "r²SCAN", "program": "dft", "energy_above_hull_meV_per_atom": 4, "magnetic_order": "none"}, "notes_on_the_results": {"notes": ["The free electrons' plasma energy is 3.46 eV (3.2 across c and 3.9 along c). The plasmon is given for light polarised along c, where the crystal conducts best. That polarisation's ε₁ first rises through zero at 2.75 eV, but with an ε₂ of 5.4 that is too damped to count as a plasmon. The lowest zero that is sharp, or has little loss, is the plasmon at 13.15 eV.", "Up to 8 eV, the mean ε₂ of the transitions between bands has a local peak of 20 at 1.8 eV. For light polarised along c, the ε₂ of the transitions between bands is already over 1 at 0.3 eV, the lowest energy that is looked at, so no onset is given. A clear window, in which it stays under 1 just above the plasmon, is looked for only where the plasmon lies under 5 eV.", "At 633 nm, by axis, ε is 4.6 + 23i across c and −1.8 + 11i along c. Depending on the polarisation, it reflects 53% across c and 47% along c, a contrast of 6 points.", "The absorption of a small sphere of it in water has no strong, clear peak between 0.5 and 5 eV, but rises to 59 μm² per μm³ by 5 eV. The sphere's plasmon needs ε₁ near −3.5 and a small ε₂.", "From 0.74 eV to 2.65 eV, ε₁ is negative for one polarisation and positive for another, and that is the widest of several such stretches. But to count as hyperbolic it has to be larger in size than ε₂ in both, and no such range is 0.05 eV wide. Within that stretch it comes nearest at 1.52 eV, where ε is 13 + 15i across c and −9.9 + 14i along c."]}, "run_times": {"this_property": ["r²SCAN single point with independent-particle optics (5 atoms, 800 k-points, 400-point k-mesh for the optics, 81 bands, k·p interpolation between the k-points): 68 s on 4 vCPUs (AMD EPYC)."]}}